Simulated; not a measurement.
{"formula": "LiHg", "space_group": "Pm-3m", "property": "surface energy and work function", "of": {"face": "(1 1 0)", "termination": "LiHg, with LiHg at 2.33 Å beneath it as cut"}, "method": {"name": "r²SCAN on a slab", "program": "dft", "known_error": "In our r²SCAN tests, work functions were 0.2 eV too low on average and up to 0.7 (37 faces of 16 crystals), and five elements' mean surface energies within 21% of measurement; compounds' are untested."}, "notes": ["The surface stress is rough: in our test on one face of a metal, it went from 0.8 to 1.9 N/m with the mesh and the thickness.", "The cut breaks 26.0 Li–Hg (2.86 Å), 13.0 Hg–Hg (3.30 Å) and 13.0 Li–Li (3.30 Å) bonds per nm², for the two new faces together.", "The slab is bare and stoichiometric. A learned potential (PET-OMat) chose its cut and starting positions, from which r²SCAN relaxed it. A reconstruction may have been missed, and no other thickness was tried.", "The values leave out spin–orbit coupling."], "structure": {"cell": {"a": 3.298}, "sites": [["Li", "1a", 0, 0, 0], ["Hg", "1b", 0.5, 0.5, 0.5]], "relaxed_in": "r²SCAN", "starting_structure": "a measured one from the Crystallography Open Database", "slab": {"atoms": 14, "thickness_A": 16.3, "surface_cell": {"a": 3.3, "b": 4.66, "gamma": 90.0}}}, "values": {"surface_energy_J_per_m2": 0.57, "work_function_eV": 3.56, "tensile_surface_stress_averaged_over_directions_N_per_m": 0.2, "outer_atoms_move_out_from_slab_middle_A": {"Li": 0.06, "Hg": -0.13}}, "ground_state": {"method": "r²SCAN", "program": "dft", "energy_above_hull_meV_per_atom": 0, "magnetic_order": "none"}, "run_times": {"this_property": ["The learned potential PET-OMat, first guess at the structure, which DFT may not use (2 atoms): 8 s on 4 vCPUs (AMD EPYC).", "The learned potential PET-OMat, screening and relaxations of candidate slabs, 3 runs (at most 112 atoms): from 17 s (1 face) to 50 s (7 faces) on 16 vCPUs (AMD EPYC), summing to 84 s.", "r²SCAN relaxation in a fixed cell, 2 runs (cell with vacuum, 4 steps): 13 s (10 atoms, 121 k-points) and 21 s (14 atoms, 88 k-points) on 4 vCPUs.", "r²SCAN single point, 4 runs: from 7 s (2 atoms, 5,780 k-points) to 29 s (14 atoms, 204 k-points, cell with vacuum) on 4 vCPUs, summing to 86 s.", "r²SCAN relaxation in a fixed cell, 3 runs (cell with vacuum): from 12 s (16 atoms, 64 k-points, 4 steps) to 41 s (32 atoms, 40 k-points, 8 steps) on 16 vCPUs (AMD EPYC), summing to 73 s.", "r²SCAN single point, 2 runs (cell with vacuum): 22 s (20 atoms, 153 k-points) and 30 s (32 atoms, 84 k-points) on 16 vCPUs (AMD EPYC).", "r²SCAN single point, 4 runs: from 14 s (2 atoms, 5,040 k-points) to 41 s (4 atoms, 2,940 k-points) on 4 vCPUs (AMD EPYC), summing to 1.7 min.", "Together these used 71 vCPU-minutes.", "These runs were for 5 cuts of its faces together."]}}